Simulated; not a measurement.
{"formula": "LuHCl", "space_group": "R-3m", "property": "plasma frequency and Fermi velocity", "method": {"name": "r²SCAN+rVV10", "program": "The DFT code and BoltzTraP2 26.3.1", "known_error": "In our tests on 28 metals, its plasma frequencies missed the measured ones by 13% in the median and were mostly too high, most of all in the magnets Fe and FeSn, at 1.7 and 2.6 times the measured."}, "notes": ["BoltzTraP2 interpolated the bands from 595 irreducible k-points. The sums over the Fermi surface are at 300 K, without spin–orbit coupling. The plasma frequency is Drude's, unscreened. All electrons are taken to have one mean free path λ, which isn't calculated. Correlations that make electrons heavier are left out."], "values": {"plasma_frequency_eV": 1.64, "rms_fermi_velocity_1e5_m_per_s": 3.32, "resistivity_times_mean_free_path_1e-16_ohm_m2": 74.2, "lowest_plasma_frequency_eV": 0.41, "highest_plasma_frequency_eV": 1.98, "resistivity_times_mean_free_path_along_best_axis_1e-16_ohm_m2": 52.1, "resistivity_times_mean_free_path_along_worst_axis_1e-16_ohm_m2": 487}, "structure": {"cell": {"a": 3.61, "c": 26.827}, "sites": [["Lu", "6c", 0, 0, 0.1182], ["H", "6c", 0, 0, 0.1969], ["Cl", "6c", 0, 0, 0.3891]], "relaxed_in": "r²SCAN+rVV10", "starting_structure": "a calculated one from the Materials Project"}, "ground_state": {"method": "r²SCAN+rVV10", "program": "dft", "energy_above_hull_meV_per_atom": 0, "magnetic_order": "none"}, "notes_on_the_results": {"notes": ["The plasma frequency is 1.98 eV in the ab plane and 0.41 along c, with a root mean square of 1.64.", "The resistivity times λ is 52.1 × 10⁻¹⁶ Ω m² in the ab plane and 487 along c, with a harmonic mean of 74.2."]}, "run_times": {"this_property": ["r²SCAN+rVV10 single point with band energies (6 atoms, 578 k-points, bands at 88 k-points): 9 s on 4 vCPUs (AMD EPYC).", "r²SCAN+rVV10 single point with band energies, 4 runs (6 atoms, 578 k-points): from 6 s (bands at 320 k-points) to 11 s (bands at 595 k-points) on 16 vCPUs (AMD EPYC), summing to 33 s.", "BoltzTraP2, band interpolation and Boltzmann transport, 3 runs (6 atoms, 2 bands): from 3 s (256 irreducible k-points) to 4 s (595 irreducible k-points) on 4 vCPUs (AMD EPYC), summing to 11 s.", "Together these used 10 vCPU-minutes."]}}